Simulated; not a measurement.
{"formula": "TlMgTiCl6", "space_group": "Cc", "property": "effective masses", "method": {"name": "r²SCAN+U+rVV10 without spin–orbit coupling or phonons, as the bare bands' conductivity masses, averaged over each edge's carriers at 300 K", "program": "The DFT code and BoltzTraP2 26.3.1"}, "notes": ["A carrier's mass is the harmonic mean over directions.", "The distance to the next band is the least at one k-point, among the states within 0.1 eV of the edge.", "A density-of-states mass is that of one band with both spins which would hold as many carriers.", "The moments are held in their order, which a real crystal may have lost at 300 K. Another order, even of nearly the same energy, can halve or double a heavy mass.", "Values are capped at 50 mₑ. A heavier mass is only rough, and the interpolation's noise can make it far too light.", "These masses can depend strongly on the U, and with the same U two codes differed by a quarter in one of our tests. Real carriers in such a crystal may hop as small polarons, which are left out.", "Coordinates of k are in the reciprocal axes of the conventional cell.", "The remaining notes are on the crystal's structure and ground state.", "The crystal's structure is within 0.1 Å of space group P-31c.", "In our tests on five chlorides and bromides, the gap in r²SCAN with a U was up to 1.5 eV too narrow.", "r²SCAN+U+rVV10 can choose the wrong magnetic order, or give one to a crystal that really has none.", "A U can give moments to a compound with one d electron that really has none, as it does the metal SrVO₃, and VO₂, whose ions really pair.", "With a U, an order of the d orbitals can distort a crystal far more than it really does."], "caution": "Some of these results are doubtful; see the notes after them.", "values": {"electron_mass_mₑ": 11, "electron_masses_by_direction_mₑ": {"along b": 7.7, "at 2° from a": 13, "at 2° from the normal to the ab plane": 16}, "electron_density_of_states_mass_mₑ": 4.6, "effective_density_of_conduction_states_at_300_K_per_cm3": 2.4e+20, "conduction_bottom_at": "zone-boundary point k = (0, 1, 0)", "distance_to_the_next_conduction_band_of_its_spin_eV": 0.0, "distance_to_the_conduction_bottom_of_the_other_spin_eV": 0.62, "hole_mass_mₑ": 12, "hole_masses_by_direction_mₑ": {"along b": 6.2, "at 16° from a": 16, "at 16° from the normal to the ab plane": "over 50"}, "hole_density_of_states_mass_mₑ": 7.0, "effective_density_of_valence_states_at_300_K_per_cm3": 4.7e+20, "valence_top_at": "zone-boundary point k = (0, 1, 0)", "distance_to_the_next_valence_band_of_its_spin_eV": 0.0, "distance_to_the_valence_top_of_the_other_spin_eV": 0.96}, "structure": {"cell": {"a": 6.427, "b": 11.132, "c": 13.768, "beta": 90.06}, "sites": [["Tl", "4a", 0, 0.0003, 0], ["Mg", "4a", 0.0058, 0.3348, 0.75], ["Ti", "4a", 0.0021, 0.3328, 0.25], ["Cl", "4a", 0.1266, 0.4973, 0.1463], ["Cl", "4a", 0.1844, 0.1873, 0.1491], ["Cl", "4a", 0.1941, 0.1845, 0.6484], ["Cl", "4a", 0.3124, 0.3143, 0.3512], ["Cl", "4a", 0.3183, 0.3115, 0.8538], ["Cl", "4a", 0.3745, 0.0047, 0.8513]], "relaxed_in": "r²SCAN+U+rVV10 (U = 1.4 eV on Ti)", "starting_structure": "a calculated one from the Alexandria database"}, "ground_state": {"method": "r²SCAN+U+rVV10", "program": "dft", "energy_above_hull_meV_per_atom": 22, "magnetic_order": "ferromagnetic", "kind_of_order_is_decided_in_this_method": false}, "notes_on_the_results": {"notes": ["Holes, whose edge lies at the zone-boundary point k = (0, 1, 0): 6.15 mₑ along b, 15.6 at 16° from a and 54 at 16° from the normal to the ab plane, with a harmonic mean of 12.2. Their density-of-states mass, that of one band with both spins which would hold as many carriers as all their valleys do, is 7.01 mₑ. At the edge's own wavevector, the next band of its spin lies 0.06 eV lower. Among the states within 0.1 eV of the edge, that vertical distance falls to zero. The other spin's edge lies about 0.96 eV lower.", "The remaining notes are on the crystal's structure and ground state.", "The crystal's relaxation began in space group P-31c with 18 atoms in the primitive cell, and didn't keep that symmetry.", "The magnetic order is undecided, since the lowest states are too close to rank with confidence.", "The gap depends on the order: in r²SCAN+U+rVV10 and on the same k-points, another state, with opposed spins and no net moment, has a gap that is 0.07 eV wider."], "on_the_method": {"known_error": "We have no test on magnets or on bands as narrow as its electrons' and holes', whose masses depend strongly on the functional and the U, and whose real carriers often hop as small polarons."}}, "run_times": {"this_property": ["r²SCAN+U+rVV10 single point with band energies, 5 runs (18 atoms, 108 k-points, spin-polarised): from 52 s (bands at 39 k-points) to 3.6 min (bands at 320 k-points) on 16 vCPUs (Intel Xeon), summing to 11 min.", "BoltzTraP2, band interpolation and Boltzmann transport (18 atoms, 6 bands, 323 irreducible k-points): 4 s on 4 vCPUs (AMD EPYC).", "Together these used 2.9 vCPU-hours."]}}